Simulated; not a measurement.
{"formula": "Ba3NiTa2O9", "space_group": "P-3m1", "property": "orbital make-up of the electronic states", "method": {"name": "r²SCAN+U (U = 2.4 eV on Ni), with Löwdin's projections of the states", "program": "our DFT code", "known_error": "In our tests on eleven compounds of Cr to Ni, VASP's U, which acts on other orbitals than our DFT code's, gave the d states 1 to 9 points more of the valence edge, in one made the lowest empty state another band's, and moved the d states' centre up by up to 0.4 eV and the anion's p down by up to 0.6 in the five where those were compared, while another choice of orbitals often changes a share by 10 to 60% of itself."}, "notes": ["Our DFT code projects the states on free atoms' orbitals, made orthogonal by Löwdin's method, and our own script averages over energy, so counts and shares are approximate.", "A shell's centre is the mean energy of the middle 80% of its filled states, over all its element's atoms, and its marks are the means around their 10% and 90% points. Its count includes its share of the bonds, so a formally empty shell has one too.", "What a shell has below the lowest energy that is counted, as in the 2s bands of N, O and F, is left out, so its count can be short.", "Energies are from the valence-band top, and states are counted down to −12 eV, or −17 for Ba 5p. A shell may have gaps between its marks, so its centre is a mean and needn't be a level. Weight in a distant band can pull a mark far out, and the centre too.", "The U lowers the filled states of the shell that it acts on and raises the empty ones, so these figures depend on its size.", "The shares of the highest filled and the lowest empty state are means over any states that are degenerate with them. Those within 0.3 eV can differ, since a flatter band nearby can outweigh that state.", "The rest of the states lies in shells that aren't named, such as most elements' outer s, or in no orbital, as between the atoms. Most metals' empty p shells aren't projected on, so their neighbours' counts and shares take in part of that weight.", "The empty d shell of Ba is projected on for the shares, and not for the counts.", "The d shell of Ba is wide enough to take in part of the neighbours' states, so its weight in the filled states can be too high.", "These states are calculated without spin–orbit coupling, which would split Ba 5p and Ta 5d.", "The remaining notes are on the crystal's structure and ground state.", "In our tests on oxides of divalent Mn or Ni, the gap in r²SCAN with a U was mostly too narrow, by up to 1.8 eV.", "With spin–orbit coupling a gap in r²SCAN+U is usually too narrow, so it needn't be nearer the real one than the gap without.", "r²SCAN+U can choose the wrong magnetic order, or give one to a crystal that really has none."], "values": {"filled_shells": {"Ba 5p": {"electrons_per_atom": 5.9, "centre_eV": -10.28, "lower_mark_eV": -10.6, "upper_mark_eV": -8.8}, "Ni 3d": {"electrons_per_atom": 8.2, "centre_eV": -2.4, "lower_mark_eV": -4.7, "upper_mark_eV": -0.5}, "Ta 5d": {"electrons_per_atom": 2.5, "centre_eV": -3.34, "lower_mark_eV": -5.4, "upper_mark_eV": -1.9}, "O 2p": {"electrons_per_atom": 5.1, "centre_eV": -1.96, "lower_mark_eV": -4.3, "upper_mark_eV": -0.4}}, "shares_within_0.3_eV_of_the_valence_band_top_percent": {"O 2p": 85, "Ni 3d": 11, "Ba 5d": 1, "Ta 5d": 1, "the rest": 2}, "shares_within_0.3_eV_of_the_conduction_band_bottom_percent": {"Ta 5d": 67, "O 2p": 16, "Ba 5d": 9, "Ni 3d": 4, "the rest": 4}, "shares_of_the_highest_filled_state_percent": {"O 2p": 80, "Ni 3d": 15, "Ta 5d": 1, "Ba 5d": 1, "the rest": 3}, "shares_of_the_lowest_empty_state_percent": {"Ta 5d": 67, "O 2p": 16, "Ba 5d": 9, "Ni 3d": 1, "the rest": 6}}, "structure": {"cell": {"a": 5.764, "c": 7.09}, "sites": [["Ba", "1a", 0, 0, 0], ["Ba", "2d", "1/3", "2/3", 0.3387], ["Ni", "1b", 0, 0, 0.5], ["Ta", "2d", "1/3", "2/3", 0.8233], ["O", "3e", 0.5, 0, 0], ["O", "6i", 0.1715, 0.8285, 0.6751]], "relaxed_in": "r²SCAN+U (U = 2.4 eV on Ni)", "starting_structure": "a measured one from the Crystallography Open Database"}, "ground_state": {"method": "r²SCAN+U", "program": "our DFT code", "energy_above_hull_meV_per_atom": 0, "magnetic_order": "antiferromagnetic"}, "notes_on_the_results": {"notes": ["The highest energy at which Ba 5p holds most of the states is −9.95 eV, and the next band begins 4.70 eV above that."]}, "run_times": {"this_property": ["Our DFT code, r²SCAN+U single point with density of states, 2 runs (30 atoms, 5×5×5 k-mesh, 11×11×11 k-mesh for the density of states, spin-polarised): 2.8 to 3.2 min each on 16 vCPUs (AMD EPYC).", "Of these, the runs added for the analysis of the shells used 52 vCPU-minutes.", "Of these, the runs added for the analysis of the band edges used 45 vCPU-minutes."]}}